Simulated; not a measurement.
{"formula": "Pt2Cu3Zn6", "space_group": "P1", "property": "relaxed structure and formation energy", "method": {"name": "r²SCAN", "program": "our DFT code", "known_error": "On alloys and other crystals with few anions or none in our tests, it missed measured formation enthalpies by 0.05 eV per atom and volumes by 1.5% on average. Its competing phases and elements may have used any of our builds. Put on one zero, their energies agreed within 0.13 meV per atom in nine of ten, but about one magnetic run in fifty ended in another state."}, "notes": ["A learned potential took the relaxation's first steps, and DFT finished it. No distortion of lower symmetry was looked for, except any that an order of spins or orbitals brings, so the crystal may be unstable against one.", "The values with spin–orbit coupling rest on a further run, with no atom moved. All the others leave it out. In our tests on six compounds, our DFT code and VASP differed by 0.01 eV per atom on average in the coupling's effect on the formation energy.", "The hull is built from a list of measured and predicted phases of these elements, in the same method. Most of those were relaxed by a learned potential and then loosely by DFT, which in a few left the potential's cell as it was.", "In our tests the cohesive energies of 22 transition metals missed by 0.4 eV per atom on average, and a compound carries its elements' errors in proportion.", "The states at the Fermi level are averaged over about 0.1 eV.", "A label such as Pt1 counts that element's sites, in the structure's order.", "The formation energy is relative to fcc Pt, fcc Cu and hcp Zn.", "Our list of phases has no other structure of this formula, so none was compared."], "structure": {"cell": {"a": 4.561, "b": 6.02, "c": 5.981, "alpha": 108.01, "beta": 104.77, "gamma": 97.86}, "sites": [["Pt", "1a", 0, 0, 0], ["Pt", "1a", 0.0821, 0.7956, 0.3674], ["Cu", "1a", 0.6256, 0.6987, 0.5514], ["Cu", "1a", 0.7021, 0.523, 0.8999], ["Cu", "1a", 0.8996, 0.1734, 0.6365], ["Zn", "1a", 0.1601, 0.6225, 0.7264], ["Zn", "1a", 0.255, 0.4451, 0.0844], ["Zn", "1a", 0.3556, 0.2558, 0.4614], ["Zn", "1a", 0.4507, 0.0713, 0.8088], ["Zn", "1a", 0.5484, 0.8871, 0.1902], ["Zn", "1a", 0.8014, 0.3492, 0.2723]], "relaxed_in": "r²SCAN", "before_relaxation": {"source": "a calculated one from the Alexandria database", "space_group": "P1", "cell": {"a": 4.614, "b": 6.055, "c": 6.141, "alpha": 107.47, "beta": 105.64, "gamma": 97.69}, "sites": [["Pt", "1a", 0, 0, 0], ["Pt", "1a", 0.0843, 0.796, 0.3661], ["Cu", "1a", 0.6287, 0.6998, 0.5506], ["Cu", "1a", 0.7007, 0.5246, 0.899], ["Cu", "1a", 0.8979, 0.171, 0.635], ["Zn", "1a", 0.1612, 0.6234, 0.7259], ["Zn", "1a", 0.2531, 0.4458, 0.084], ["Zn", "1a", 0.3569, 0.2569, 0.4602], ["Zn", "1a", 0.4485, 0.0724, 0.8075], ["Zn", "1a", 0.5488, 0.8882, 0.1899], ["Zn", "1a", 0.8012, 0.3488, 0.2703]]}}, "values": {"formation_energy_eV_per_atom": -0.272, "energy_above_hull_meV_per_atom": 58, "cohesive_energy_eV_per_atom": 3.17, "band_gap_eV": 0.0, "states_at_fermi_level_per_eV_per_atom": 0.25, "unenhanced_sommerfeld_coefficient_mJ_per_K2_per_mol_of_atoms": 0.58, "density_g_per_cm3": 11.01, "volume_Å3_per_atom": 13.35, "magnetic_order": "none", "formation_energy_with_spin_orbit_eV_per_atom": -0.261, "band_gap_with_spin_orbit_eV": 0.0, "states_at_fermi_level_with_spin_orbit_per_eV_per_atom": 0.25, "dimensions_of_bonding": 3, "is_polar": true, "nearest_neighbours_Å": {"Cu–Zn": 2.56, "Pt–Zn": 2.6}, "neighbours": {"Pt1": "8 Zn at 2.61 to 2.74 Å, 3 Cu (1 at 2.66, 1 at 2.69 and 1 at 2.81 Å) and 1 Pt at 2.80 Å [cuboctahedron]", "Pt2": "7 Zn at 2.60 to 2.70 Å, 4 Cu at 2.66 to 2.73 Å and 1 Pt at 2.80 Å [cuboctahedron]", "Cu1": "7 Zn at 2.56 to 2.70 Å, 2 Cu at 2.58 and 2.79 Å and 3 Pt (1 at 2.66, 1 at 2.67 and 1 at 2.69 Å) [cuboctahedron]", "Cu2 and Cu3": "8 Zn at 2.56 to 2.71 Å, 2 Cu at 2.58 to 2.79 Å and 2 Pt at 2.66 to 2.81 Å [cuboctahedron]", "Zn1": "5 Cu at 2.56 to 2.65 Å, 2 Pt at 2.63 and 2.67 Å and 5 Zn at 2.64 to 2.71 Å [cuboctahedron]", "Zn2": "2 Pt at 2.61 and 2.62 Å, 4 Cu (2 at 2.61, 1 at 2.65 and 1 at 2.69 Å) and 6 Zn at 2.61 to 2.79 Å [cuboctahedron]", "Zn3": "4 Cu (1 at 2.56 and 3 at 2.61 Å), 6 Zn at 2.61 to 2.79 Å and 2 Pt at 2.65 and 2.70 Å [cuboctahedron]", "Zn4": "4 Cu at 2.60 to 2.69 Å, 3 Pt (1 at 2.61, 1 at 2.63 and 1 at 2.64 Å) and 5 Zn at 2.61 to 2.79 Å [cuboctahedron]", "Zn5": "4 Pt at 2.60 to 2.74 Å, 5 Zn at 2.61 to 2.79 Å and 3 Cu (1 at 2.62, 1 at 2.65 and 1 at 2.70 Å) [cuboctahedron]", "Zn6": "3 Cu (1 at 2.61, 1 at 2.67 and 1 at 2.71 Å), 2 Pt at 2.63 and 2.65 Å and 7 Zn at 2.64 to 2.70 Å [cuboctahedron]"}, "lowest_mixture_of_other_formulas": [{"formula": "PtZn3", "space_group": "I4/mmm", "share_of_atoms": 0.455, "formation_energy_eV_per_atom": -0.441, "structure_is_from": "the Materials Project"}, {"formula": "Cu3Zn", "space_group": "Pm-3m", "share_of_atoms": 0.273, "formation_energy_eV_per_atom": -0.076, "structure_is_by_analogy": true}, {"formula": "PtCuZn2", "space_group": "I4/mmm", "share_of_atoms": 0.273, "formation_energy_eV_per_atom": -0.401, "structure_is_from": "Alexandria"}], "energy_above_that_mixture_meV_per_atom": 58}, "notes_on_the_results": {"notes": ["No lower state came from starting with parallel or opposed spins."]}, "run_times": {"relaxation_and_ground_state": ["The learned potential PET-MAD, first guess at the structure, which DFT may not use (11 atoms): 14 s on 4 vCPUs (Intel Xeon).", "Our DFT code, r²SCAN single point (11 atoms, 80 k-points, spin-polarised): 32 s on 4 vCPUs (AMD EPYC).", "Our DFT code, r²SCAN single point, 12 runs: from 12 s (11 atoms, 240 k-points, light settings) to 51 s (11 atoms, 616 k-points) on 16 vCPUs (AMD EPYC), summing to 5.3 min.", "Our DFT code, r²SCAN relaxation, 2 runs (11 atoms, 5 steps): 25 s (288 k-points) and 68 s (616 k-points) on 16 vCPUs.", "Our DFT code, r²SCAN single point with band energies (11 atoms, 336 k-points, bands at 804 k-points): 62 s on 16 vCPUs (AMD EPYC).", "Our DFT code, r²SCAN single point with density of states (11 atoms, 140 k-points, 1,120-point k-mesh for the density of states): 28 s on 16 vCPUs (AMD EPYC).", "Our DFT code, r²SCAN+SOC single point with density of states (11 atoms, 140 k-points, 1,120-point k-mesh for the density of states): 1.9 min on 16 vCPUs (AMD EPYC).", "Together these used 2.8 vCPU-hours."]}}